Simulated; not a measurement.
{"formula": "K2CdO2", "space_group": "Pbcn", "property": "point defect", "of": {"defect": "N on O's site"}, "method": {"name": "HSE06 supercell at one k-point, with the atoms held where r²SCAN left them after a search in PBEsol, and corrected for its size", "program": "VASP 6.6.1, with our DFT code for the band gap and the permittivities, and pydefect 0.10.1 for the correction"}, "notes": ["Charges from +1 to −1 were calculated, in a supercell of 80 atoms whose images lie 12.3 Å apart. There, at one mean-value k-point, away from Γ, VASP relaxed nine defect structures with PBEsol, and then, with r²SCAN, the best at each charge that the defect held. A relaxation stops, often at its first step in the second functional, once it is predicted to gain under 4 meV more in the first or 8 meV in the second, and that gain is counted. One that runs out of steps may have up to 50 meV left. The size correction (after Kumagai and Oba) uses a static permittivity of 8.4 to 11.5 by axis.", "Each charge's spin was chosen at a k-point that splits degenerate levels, and in PBEsol unless another came close there, so a higher one may be the true one. Only the nearest neighbours are listed, so longer bonds may be left out.", "The remaining notes are on the crystal's structure and ground state.", "The gap of an oxide of Zn, Cd, In or tetravalent Sn in r²SCAN is often half the real one."], "caution": "Some of these results are doubtful; see the notes after them.", "structure": {"cell": {"a": 9.974, "b": 6.173, "c": 6.196}, "sites": [["K", "8d", 0.1554, 0.102, 0.1087], ["Cd", "4c", 0, 0.5388, 0.25], ["O", "8d", 0.0992, 0.3003, 0.4794]], "relaxed_in": "r²SCAN", "starting_structure": "a measured one from the Crystallography Open Database"}, "values": {"host_band_gap_eV": 2.73, "stable_charges": [1, 0, -1], "transition_levels": [{"charges": "+1/0", "above_valence_band_eV": 0.76, "below_conduction_band_eV": 1.97}, {"charges": "0/-1", "above_valence_band_eV": 2.37, "below_conduction_band_eV": 0.35}]}, "ground_state": {"method": "r²SCAN", "program": "our DFT code", "energy_above_hull_meV_per_atom": 0, "magnetic_order": "none"}, "notes_on_the_results": {"notes": ["VASP then ran HSE06 on three of the defect's structures and on the perfect cell, with the atoms held. Those are the states that were stable in r²SCAN or might become so, and the hybrid hasn't tested any other charge. The valence-band top is the perfect cell's highest level, moved by r²SCAN's step from its k-point to the true top, and the gap of 2.7 eV is HSE06's by our DFT code.", "As the Fermi level rises through the gap, the defect's charge goes from +1 to 0, then −1. (+1/0) lies 0.76 eV above the valence-band top and 1.97 eV below the conduction-band bottom. (0/−1) lies 2.37 eV above the valence-band top and 0.35 eV below the conduction-band bottom.", "Counting from the valence-band top, the study from r²SCAN's energies, in the same gap, has (+1/0) at 0.83 eV; (0/−1) at 2.31 eV.", "At a charge of −1, it has 2 Cd at 2.16 to 2.21 Å and 4 K at 2.67 to 2.91 Å, where O had 2 Cd at 2.19 to 2.27 Å and 4 K at 2.65 to 2.87 Å. At a charge of 0, with one unpaired electron and 85% of the atoms' spin on one N, it has 2 Cd at 2.21 to 2.28 Å and 4 K at 2.66 to 2.91 Å, where O had 2 Cd at 2.19 to 2.27 Å and 4 K at 2.65 to 2.87 Å. At a charge of +1, with two unpaired electrons and 71% of the atoms' spin on one N, it has 2 Cd at 2.19 to 2.27 Å and 4 K at 2.76 to 3.06 Å, where O had 2 Cd at 2.19 to 2.27 Å and 4 K at 2.65 to 2.87 Å.", "HSE06 often makes so wide a gap too narrow, by a few tenths of an eV or, in the widest, by over 2 eV, so levels may lie further from one edge or both than is given, and one just inside the true gap may be missed.", "The remaining notes are on the crystal's structure and ground state.", "Learned potentials relaxed some other structures of this formula and put them higher, and DFT didn't calculate them, so one may still be lower."], "on_the_method": {"known_error": "Only two deep acceptors' levels were checked, which were 0.06 and 0.13 eV deeper than measured."}}, "run_times": {"this_property": ["Our DFT code, r²SCAN single point (20 atoms, 24 k-points): 21 s on 4 vCPUs (Intel Xeon).", "Our DFT code, HSE06 single point (20 atoms, 24 k-points): 69 s on 16 vCPUs (AMD EPYC).", "Our DFT code, r²SCAN single point with band energies (20 atoms, 75 k-points, bands at 4 k-points): 37 s on 4 vCPUs (Intel Xeon).", "Our DFT code, r²SCAN DFPT Γ-point phonons, permittivity and Born charges with their ground state (20 atoms, 36 k-points, further k-points of its own for the field's response): 97 s on 16 vCPUs (AMD EPYC).", "pydefect, finite-size charge corrections, 11 runs: 2 to 3 s each on 4 vCPUs (AMD EPYC), summing to 23 s.", "Its runs, timed or not, include those on the perfect crystal, and the semilocal search for the defect's structures."]}}